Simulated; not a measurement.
{"material": "amorphous Sn₀.₆Hf₀.₄O₂ on 4H-SiC", "family": "amorphous insulators on GaN and silicon carbide", "design": {"channel": "4H-SiC", "host": "Sn", "guest": "Hf", "share": 0.4, "nitrogen": 0}, "what": "band alignment of amorphous Sn₀.₆Hf₀.₄O₂ on 4H-SiC(0001)", "method": "The line-up is the mean of 10 stacks in r²SCAN, and the insulator's edges are the median of 6 vibrating cells in dielectric-dependent PBE0. All were quenched with the learned potential PET-MAD. The channel's edges are HSE06's, with spin–orbit coupling. The code is our DFT code, but for the channel's lattice and spin–orbit shift and the permittivity, which are VASP's. The interfaces are abrupt, with no interlayer. A stack has a gap if r²SCAN gives it over 0.3 eV at its one k-point. The others are averaged in, and the barriers are unsound if they are the majority. The optical permittivity is from r²SCAN in VASP.", "check_against_measurements": {"summary": "Barriers for holes were compared with 18 photoemission values from three groups, mostly of simple oxides on GaN. A change of insulator within one group's values was 0.63 eV off, against 1.03 eV for predicting no change, but among the metal oxides alone it was hardly better than predicting no change. Barriers for electrons failed the same check (1.6 eV off, no better than no change), and oxynitrides, the interface's own dipole and the other properties are unchecked.", "properties": {"barrier for holes": {"bar": "missed, with an error in a change of 0.63 eV, where 0.5 was allowed and predicting no change gives 1.03", "least_change_taken_as_resolved": "0.65 eV"}}, "failed": {"barrier for electrons": "an error in a change of 1.63 eV, against a bar of 0.50 and 1.60 for predicting no change"}}, "known_limit": "Against 12 measured cases on GaN and SiC, ten of this method's conduction edges were within about 0.8 eV, as often high as low. MgO's was about 3 eV too low, and that of an oxide of Al and Ti 1.5 eV too high. So a change in the barrier for electrons between insulators was no better than predicting none.", "caveats": ["By our own rule, a cell is partly crystallised if its cations' strongest Bragg peak is over half a perfect crystal's. Glassy ones have 0.15 to 0.4 of it, and some lie between.", "The hybrid's gaps of these glasses can miss those of real films by about 2 eV either way. Silica's is 9.9 eV against a measured 8.9 (Afanas'ev and Stesmans, 2000), and MgO's barriers on GaN are 2.3 eV for holes and 0.1 for electrons, against a measured 1.2 and 2.8 (Supardan and colleagues, 2019)."], "percent_of_stacks_with_a_gap": 60.0, "channel_gap_ev": 3.137, "values": {"electron_barrier_ev": -1.071, "hole_barrier_ev": 2.087, "insulator_gap_ev": 4.153, "density_g_cm3": 7.085, "optical_permittivity": 3.92}, "standard_errors_of_sampling": {"electron_barrier_ev": 0.13, "hole_barrier_ev": 0.131, "insulator_gap_ev": 0.074, "density_g_cm3": 0.104, "optical_permittivity": 0.051}, "partly_crystallised_but_counted_with_the_rest": {"stacks": "0 of 10", "cells_of_the_glass": "0 of 6"}, "definitions": "The barrier for holes is the channel's valence edge less the insulator's, and that for electrons is the insulator's conduction edge less the channel's. By our own rule, the glass's valence edge passes over one filled level for every 20 anions, which in oxides usually puts it 0.2 to 0.7 eV under the highest, and with nitrogen can put it further. Its conduction edge passes over up to as many empty levels that are spread over fewer than ten atoms.", "run_times": ["r²SCAN and HSE06 on the channel's crystal in our DFT code (8 atoms): 8 s on 16 vCPUs (Intel Xeon).", "melt, quench and vibrations of the glass with PET-MAD, 6 runs (105 atoms): 1,326 to 1,436 s each on 4 vCPUs (Intel Xeon).", "r²SCAN relaxation of the glass in our DFT code, 6 runs (105 atoms): 171 to 917 s each on 16 vCPUs (AMD EPYC, Intel Xeon).", "levels of the glass in our DFT code, once with HSE06 and twice with dielectric-dependent PBE0, 6 runs (105 atoms): 366 to 795 s each on 16 vCPUs (AMD EPYC, Intel Xeon).", "melt and quench of the insulator on the channel with PET-MAD, 10 runs (279 atoms): 666 to 2,263 s each on 16 vCPUs (AMD EPYC, Intel Xeon).", "r²SCAN relaxation of the stack in our DFT code, 10 runs (375 atoms): 201 to 665 s each on 16 vCPUs (AMD EPYC, Intel Xeon)."]}